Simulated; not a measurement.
{"property": "capture of carriers at a defect's level", "host": "α-Al₂O₃", "formula": "Al2O3", "space_group": "R-3c", "defect": "C on a site of Al next to F on a site of O", "symbol": "C_Al–F_O", "level": "(-2/-3)", "method": "Every value is calculated by DFT, and not measured, in our plane-wave PAW DFT code. Each is under its method's name: the screened hybrid HSE06; DD-r²SCAN, which is r²SCAN with a share of 1/ε∞ = 0.322 of unscreened exact exchange; the middle-range hybrid HISS; or plain r²SCAN, whose gap is too narrow. The cell has 190 sites, on r²SCAN's lattice, with one mean-value k-point and smooth cutoffs centred on 510 eV (HSE06 and HISS) and 570 eV (DD-r²SCAN and r²SCAN). Each charge's start came from a search of many sites, shapes and spins in r²SCAN and HSE06, on an earlier build. HSE06 relaxed those starts. To find two states that a downhill path joins, one charge's structure is then given the other charge and relaxed. Each method relaxed both states at those spins, and followed each along the line through the minima, with closed shells kept unpolarised. Lower electronic states were searched for at both minima's structures, and not at the other points. The points take a looser SCF tolerance than the default, which moved a test's energy by under 0.2 meV. Where the carrier leaves its orbital on the defect, the difference of the two curves is extended as a straight line. Levels have Kumagai and Oba's correction (Phys. Rev. B 89, 195205), and count from that method's own band edges. The ions beyond the cell are added, as a second vibration that a point charge displaces, to the relaxation energies, Huang–Rhys factors, light, barriers and cross-sections. Cross-sections follow Alkauskas, Yan and Van de Walle (Phys. Rev. B 90, 075202), on each method's anharmonic curves. All take HSE06's electron–phonon coupling with the bands within 26 meV of the edge, uncorrected for the cell's charge, and a point charge's Sommerfeld factor at HSE06's harmonic mean mass. That analysis is by our own code. There is no spin–orbit coupling, dispersion term, vibrational entropy or narrowing of the gap by vibrations.", "lab_check": {"result": "This kind missed most of the marks that were set before it was compared with measurements. Only its levels passed. The figures are HSE06's, mostly for Si, Ge and GaN, and no gate oxide or silicon nitride was checked.", "levels": "Passed in HSE06 and DD-r²SCAN, and missed in the other two. 55 of 57 were found, and missed by 0.13 eV on average (10% of the gap), and by up to 0.67. DD-r²SCAN's missed by 0.13, HISS's by 0.18 and r²SCAN's by 0.28. Differences within a host missed by 0.14 eV, which is 90% of their mean size, though those over 0.2 eV had the right sign in 93% of pairs. The only three in oxides (Ga₂O₃ and ZnO) were all about 0.4 eV too shallow (34 to 71% of their depth). HSE06's gaps of GaN and AlN are 8% too narrow, and the other hybrids' 5 to 16% too wide. Oxides' gaps may be further off.", "relaxation_energies": "Missed. 20 were too large by 0.17 eV on average (53% of the measured mean), as an offset and not a factor, and the other hybrids' were larger still. In GaN about 0.07 eV of that comes from how the measured ones are defined. Changes within a host were good to 28%, and those over 0.1 eV had the right sign in 96% of pairs. Ten phonon energies were 37% too low, largely as they leave out the ions beyond the cell.", "light": "Missed. All 16 energies were too low, by 0.45 eV on average (17%; DD-r²SCAN's missed by 12% and HISS's by 11%) and by up to 1.3 in ZnO, though changes over 0.2 eV within a host all had the right sign. Ten widths in GaN were within 11% on average, but their order was unreliable.", "cross_sections": "Missed badly. 30 of 44 got a value. The 16 that release under three times their relaxation energy were off by a median factor of 10, and by up to 10⁵. The other 14 were off by a median factor of about 6,000, and by up to 10¹⁰ or more, nearly all too low, as were all 7 at attractive centres.", "barriers": "Missed. The cross-sections' own had a value for only 11, which missed by 0.02 eV on average, or as much as their size. Of the 16 classical barriers on the curves, 8 were under 0.1 eV, and the rest were 0.12 to 2.3 eV. So a high barrier or a small cross-section here doesn't show that the real capture is slow."}, "known_error": "A random sample, of 69 levels of 25 defects, was repeated in HSE06 in a cell about twice as large, at one k-point. In gaps over 2 eV the levels moved by 0.3% of the gap on average, the relaxation energies by 1.5% of their mean and the barriers by 5% of theirs. In narrower gaps those were 1.3%, 7% and 27%, the last mostly in a few cases. Cross-sections typically moved under twofold, but at worst by over 10⁵ (in Ge). By the later, fuller set of those repeats, about one in nine distances between the minima, and one in seven Huang–Rhys factors, moved by 10% or more. Searching 26 crossings in all coordinates changed their barriers by about 20% of their mean, and lowered 5 by over 0.1 eV. In a small cell, VASP's HSE06 repeated 172 sums of the two relaxation energies to 0.3% of their mean in the wider gaps, and to 0.5% in the narrower. In one more it ended in another electronic state, and was 55% higher. A barrier that rests on an extended curve is rough. Searching 61 defects again, with three times the random moves, found a lower state at 7 of their 183 stable charges (4%).", "definitions": "Q is the mass-weighted distance along the straight line from the higher charge's minimum (x = 0) to the lower's (x = 1). A charge's relaxation energy is its energy at the other's structure above its own minimum. Its phonon energy is from the cell's curvature along Q about that minimum, and its Huang–Rhys factor counts the phonons in its relaxation. A barrier on the curves is the least classical energy at which the two states meet, with the carrier at its band's edge. Tunnelling or a crossing off the line can make a real activation energy far lower, and a repulsive centre's field adds to it. Marcus's is (released − λ)²/4λ, for the mean relaxation energy λ, where the two are within twofold. A capture is inverted if it releases more than the final charge's relaxation energy. Light's energies are vertical ones, between the level and that band's edge. They're given where they lie in the gap and both charges keep the carrier on the defect, and don't show that it glows. A width is at half height, for a Gaussian. It takes one vibration along the line for all those in the cell, and so is narrower than they would give wherever soft and stiff ones both take part. A cross-section is for direct capture by many phonons alone, into one final structure, and is the coefficient over √(3kT/m), with the density-of-states mass. It leaves out capture through excited or hydrogen-like states, other vibrations, Auger capture and light, so a real one can be far larger. The carrier is taken to be in its band, though many oxides trap holes by themselves. A host's atom between the sites, with an empty site beside it, has sometimes just swung aside by about 1 Å, with its bonds whole. A small v is a vacancy.", "notes_with_values_in_HSE06_unless_they_name_another_method": ["Some of these results are doubtful; see the notes after them."], "band_gap_eV": {"HSE06": 8.11, "DD-r²SCAN": 10.15, "HISS": 9.45, "r²SCAN": 7.15}, "level_above_valence_band_eV": {"HSE06": 6.95, "DD-r²SCAN": 8.15, "HISS": 7.63, "r²SCAN": 6.24}, "distance_between_the_minima_u½Å": {"HSE06": 1.44, "DD-r²SCAN": 1.4, "HISS": 1.41, "r²SCAN": 1.42}, "longest_move_of_an_atom_Å": {"HSE06": 0.16, "DD-r²SCAN": 0.15, "HISS": 0.15, "r²SCAN": 0.16}, "part_of_each_relaxation_energy_from_ions_beyond_the_cell_eV": 0.39, "states": [{"charge": -2, "net_spin_μB": 2, "structure_in_HSE06": "One O lies 0.89 Å from a 6-fold site of Al, with 1 C at 1.23 Å, 1 F at 2.18 Å, 6 O at 2.31 to 2.85 Å and 4 Al at 2.59 to 2.96 Å. One C lies on a 4-fold site of O, with 1 O at 1.23 Å and 3 Al at 1.94 to 2.02 Å. One F lies 0.36 Å from a 4-fold site of O, with 3 Al at 1.79 to 1.99 Å and 2 O at 2.18 to 2.32 Å. Only an atom's twelve nearest neighbours are counted, and others may be as near as the last.", "relaxation_energy_eV": {"HSE06": 1.33, "DD-r²SCAN": 1.39, "HISS": 1.4, "r²SCAN": 1.31}, "phonon_energy_meV": {"HSE06": 61, "DD-r²SCAN": 65, "HISS": 64, "r²SCAN": 61}, "Huang_Rhys_factor": {"HSE06": 19.0, "DD-r²SCAN": 19.0, "HISS": 19.0, "r²SCAN": 19.0}}, {"charge": -3, "net_spin_μB": 1, "structure_in_HSE06": "One O lies between the sites, with 1 C at 1.31 Å, 1 F at 2.16 Å, 5 O at 2.39 to 2.77 Å and 5 Al at 2.45 to 2.88 Å. One C lies on a 4-fold site of O, with 1 O at 1.31 Å and 3 Al at 1.88 to 1.96 Å. One F lies 0.45 Å from a 4-fold site of O, with 3 Al at 1.77 to 2.00 Å and 2 O at 2.16 to 2.30 Å. Only an atom's twelve nearest neighbours are counted, and others may be as near as the last.", "relaxation_energy_eV": {"HSE06": 1.28, "DD-r²SCAN": 1.35, "HISS": 1.36, "r²SCAN": 1.25}, "phonon_energy_meV": {"HSE06": 61, "DD-r²SCAN": 65, "HISS": 64, "r²SCAN": 61}, "Huang_Rhys_factor": {"HSE06": 18.0, "DD-r²SCAN": 18.0, "HISS": 19.0, "r²SCAN": 18.0}}], "electron_capture": {"reaction": "C_Al–F_O(-2) + e⁻ → C_Al–F_O(-3)", "centre": "repulsive", "energy_released_eV": {"HSE06": 1.16, "DD-r²SCAN": 2.0, "HISS": 1.82, "r²SCAN": 0.92}, "barrier_on_the_curves_eV": {"HSE06": 0.0, "DD-r²SCAN": 0.08, "HISS": 0.04, "r²SCAN": 0.02}, "Marcus's_barrier_eV": {"HSE06": 0.0, "DD-r²SCAN": 0.07, "HISS": 0.04, "r²SCAN": 0.03}, "emitted_light_eV": {"DD-r²SCAN": 0.65, "HISS": 0.46}, "absorbed_light_that_frees_the_carrier_eV": {"HSE06": 2.49, "DD-r²SCAN": 3.39, "HISS": 3.22, "r²SCAN": 2.22}, "doubts_on_the_cross_section": "The coupling along the line is very weak, as it is where symmetry forbids it, so other vibrations, or a band just past the edge, may carry the capture.", "direct_multiphonon_cross_section_at_300_K_cm²": {"HSE06": 8.1e-22, "DD-r²SCAN": 1.9e-22, "HISS": 4.1e-22, "r²SCAN": 4.2e-22}, "its_range_among_the_hybrids_in_decades": 0.6, "in_HSE06": {"coupling_eV_per_u½Å": 0.0014, "coupling_taken_at": "C_Al–F_O(-3)", "Sommerfeld_factor_at_300_K": 0.00023, "coefficient_at_300_K_cm³_per_s": 1.5e-14, "cross_section_cm²": {"150 K": 6.7e-23, "450 K": 2.3e-21}, "its_activation_energy_near_300_K_eV": 0.08}}, "hole_capture": {"reaction": "C_Al–F_O(-3) + h⁺ → C_Al–F_O(-2)", "centre": "attractive", "energy_released_eV": {"HSE06": 6.95, "DD-r²SCAN": 8.15, "HISS": 7.63, "r²SCAN": 6.24}, "barrier_on_the_curves_eV": {"HSE06": "over 2.5", "DD-r²SCAN": "over 2.5", "HISS": "over 2.5", "r²SCAN": "over 2.5"}, "Marcus's_barrier_eV": {"HSE06": "over 2.5", "DD-r²SCAN": "over 2.5", "HISS": "over 2.5", "r²SCAN": "over 2.5"}, "emitted_light_eV": {"HSE06": 5.62, "DD-r²SCAN": 6.76, "HISS": 6.23, "r²SCAN": 4.93}, "its_width_at_0_K_eV": {"HSE06": 0.75, "DD-r²SCAN": 0.78, "HISS": 0.78, "r²SCAN": 0.74}, "absorbed_light_that_frees_the_carrier_eV": {"DD-r²SCAN": 9.5, "HISS": 8.99}, "doubts_on_the_cross_section": "In HSE06 the capture releases over three times its relaxation energy, where one vibration gives far too little, and other routes usually take over. An attractive centre often captures much faster through its hydrogen-like states.", "direct_multiphonon_cross_section_at_300_K_cm²": {"HSE06": "under 1e-24", "DD-r²SCAN": "under 1e-24", "HISS": "under 1e-24", "r²SCAN": "under 1e-24"}, "in_HSE06": {"coupling_eV_per_u½Å": 0.2, "coupling_taken_at": "C_Al–F_O(-2)", "Sommerfeld_factor_at_300_K": 46.0}}, "agreement_between_methods": {"the_level_lies": {"in the gap's upper half": "HSE06, DD-r²SCAN, HISS and r²SCAN"}, "the_lower_barrier_on_the_curves_is": {"the electron's": "HSE06, DD-r²SCAN, HISS and r²SCAN"}, "the_electron's_capture_is": {"not inverted": "HSE06 and r²SCAN", "inverted": "DD-r²SCAN and HISS"}, "the_hole's_capture_is": {"inverted": "HSE06, DD-r²SCAN, HISS and r²SCAN"}, "range_of_λ_among_the_hybrids_as_percent_of_its_mean": 5}, "atoms_in_HSE06": {"orbital_that_takes_the_carrier": "By Löwdin's projections at x = 0.5 and one k-point, which can make like atoms differ, it has 45% on O1 (mostly p), 28% on C1 (mostly p), 8% on Al5 (mostly s) and 6% on Al2 (mostly s), and 0% on the half of the atoms that is furthest from the defect.", "bonds_and_near_distances_that_change_most_Å_from_-2_to_-3": ["Al5–O4 2.131 → 2.242", "Al5–C1 2.001 → 1.913", "O1–C1 1.231 → 1.313", "Al6–C1 2.023 → 1.955", "O6–Al2 1.901 → 1.958", "Al2–O5 2.020 → 2.078"], "columns": "atom | place at x = 0, in Å from the defect's middle | move to x = 1, in Å | moments at x = 0 and 1, in μB | Bader charges likewise", "nearest_atoms": ["C1 | 1.28 -0.67 -0.01 | 0.03 -0.02 -0.01 | 0.62 0.30 | -0.61 -1.18", "F1 | -1.34 1.17 0.05 | -0.07 0.05 -0.06 | 0.01 0.01 | -0.93 -0.94", "O1 | 0.06 -0.50 -0.04 | -0.03 0.11 0.12 | 0.74 0.39 | -1.00 -1.13", "Al1 | -2.86 0.76 0.92 | 0.00 0.00 -0.01 | 0.00 0.00 | 2.60 2.60", "Al2 | 2.05 0.86 0.90 | -0.03 -0.06 -0.02 | 0.13 0.05 | 2.54 2.52", "Al3 | -0.39 2.24 1.38 | 0.02 -0.02 -0.01 | 0.00 0.00 | 2.59 2.59", "Al4 | -0.33 2.11 -1.38 | 0.00 -0.03 0.01 | 0.01 0.01 | 2.59 2.60", "Al5 | 1.92 -1.98 -1.38 | -0.08 0.04 0.01 | 0.11 0.03 | 2.56 2.53", "Al6 | 2.04 -1.97 1.34 | 0.02 0.06 -0.03 | 0.11 0.08 | 2.55 2.54", "O2 | -1.49 -2.21 0.06 | 0.00 -0.01 0.00 | 0.02 0.01 | -1.69 -1.70", "O3 | -1.10 3.48 0.04 | -0.01 0.01 0.01 | 0.00 0.00 | -1.72 -1.71", "O4 | 3.51 -1.99 0.04 | 0.04 0.00 0.03 | 0.02 0.01 | -1.72 -1.73", "O5 | 2.76 -0.46 2.25 | 0.04 -0.01 0.07 | 0.03 0.01 | -1.73 -1.74", "O6 | 2.75 2.07 2.19 | 0.00 0.00 0.00 | 0.00 0.00 | -1.73 -1.73"]}, "curves_in_HSE06": {"columns": "x | Q in u½Å | the cell's energy in eV above its own minimum, of C_Al–F_O(-2) | of C_Al–F_O(-3). Brackets mark a point that the curve leaves out, as one charge's electrons are changing their state there or before it, and a dash one that wasn't obtained.", "points": ["-1.76 | -2.52 | 2.589 | –", "-1.27 | -1.82 | 1.390 | –", "-0.82 | -1.18 | 0.592 | (2.711)", "-0.39 | -0.56 | 0.136 | 1.673", "0.00 | 0.00 | 0.000 | 0.888", "0.25 | 0.36 | 0.057 | 0.506", "0.50 | 0.72 | 0.231 | 0.227", "0.75 | 1.08 | 0.523 | 0.057", "1.00 | 1.44 | 0.935 | 0.000", "1.39 | 2.00 | 1.817 | 0.143", "1.80 | 2.59 | 3.048 | 0.602", "2.22 | 3.19 | 4.615 | 1.400", "2.66 | 3.82 | 6.580 | 2.598"]}, "host_crystal": {"primitive_cell_Å": ["-4.7596 0.0000 0.0000", "2.3798 -4.1219 0.0000", "-2.3798 1.3740 4.3321"], "supercell_matrix": [[-2, -3, -1], [0, 2, -1], [3, 0, -1]], "nearest_image_Å": 12.7, "means_over_directions_in_r²SCAN": {"optical_permittivity": 3.1, "static_permittivity": 10.1, "mean_longitudinal_optical_phonon_meV": 108}, "masses_of_one_band_and_valley_in_HSE06": {"electron": {"density_of_states": 0.38, "harmonic_mean": 0.38}, "hole": {"density_of_states": 2.1, "harmonic_mean": 0.9}}}, "notes_on_the_results": {"notes_with_values_in_HSE06_unless_they_name_another_method": ["C_Al–F_O(-2) is never the lowest charge (a negative U), by at least 0.08 eV: 0 and -3 are equal at 5.41 eV from the valence band's edge.", "This C_Al–F_O(-3) lies 1.62 eV above the lowest that was found at that charge, and so is metastable. The level between the two charges' lowest states is at 5.33 eV from the valence band's edge."]}, "run_times": ["HSE06 relaxation and search for lower electronic states in our DFT code, 4 runs (190 atoms): 22 to 32 s each on one H100.", "HSE06 in our DFT code: both charges' relaxations, the points of both curves, and the searches for lower electronic states (190 atoms): 189 s on one H100.", "HSE06 relaxation of the perfect supercell, and band edges in the primitive cell, in our DFT code (190 atoms): 22 s on one H200.", "HSE06 electron–phonon couplings with the band edges in our DFT code (190 atoms): 159 s on one H100.", "DD-r²SCAN in our DFT code: both charges' relaxations, the points of both curves, and the searches for lower electronic states (190 atoms): 321 s on one H100.", "DD-r²SCAN relaxation of the perfect supercell, and band edges in the primitive cell, in our DFT code (190 atoms): 15 s on one H100.", "HISS in our DFT code: both charges' relaxations, the points of both curves, and the searches for lower electronic states (190 atoms): 243 s on one H100.", "HISS relaxation of the perfect supercell, and band edges in the primitive cell, in our DFT code (190 atoms): 28 s on one H200.", "r²SCAN in our DFT code: both charges' relaxations, the points of both curves, and the searches for lower electronic states (190 atoms): 760 s on 32 vCPUs (Intel Xeon 6975P-C).", "r²SCAN relaxation of the perfect supercell, and band edges in the primitive cell, in our DFT code (190 atoms): 20 s on 32 vCPUs (Intel Xeon)."]}